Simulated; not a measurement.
{"formula": "Sr2H3F", "space_group": "Pmc2_1", "property": "relaxed structure and formation energy", "method": {"name": "r²SCAN", "program": "dft", "known_error": "On compounds other than oxides and halides in our tests, it missed measured formation enthalpies by 0.06 eV per atom and volumes by 1.6% on average. Its competing phases and elements may have used any of our builds. Put on one zero, their energies agreed within 0.13 meV per atom in nine of ten, but about one magnetic run in fifty ended in another state."}, "notes": ["A learned potential took the relaxation's first steps, and DFT finished it. No distortion of lower symmetry was looked for, except any that an order of spins or orbitals brings, so the crystal may be unstable against one.", "The hull is built from a list of measured and predicted phases of these elements, in the same method. Most of those were relaxed by a learned potential and then loosely by DFT, which in a few left the potential's cell as it was.", "The formation energy leaves out zero-point energy, which matters with so much hydrogen.", "A label such as Sr1 counts that element's sites, in the structure's order.", "The formation energy is relative to fcc Sr (ferromagnetic in r²SCAN, unlike the real metal; the moments lower that metal by about 8 meV per Sr atom), H₂ molecules and F₂ molecules.", "Our list of phases has no other structure of this formula, so none was compared.", "The gap in r²SCAN is typically 20 to 30% too narrow, by our tests."], "values": {"formation_energy_eV_per_atom": -1.534, "energy_above_hull_meV_per_atom": 22, "cohesive_energy_eV_per_atom": 3.45, "band_gap_eV": 4.55, "gap_is_direct": false, "least_direct_gap_eV": 4.74, "density_g_per_cm3": 3.77, "volume_Å3_per_atom": 14.48, "magnetic_order": "none", "dimensions_of_bonding": 3, "is_polar": true, "nearest_neighbours_Å": {"Sr–H": 2.4, "Sr–F": 2.53}, "neighbours": {"Sr1": "5 H at 2.41 to 2.57 Å and 4 F (2 at 2.64 and 2 at 2.78 Å)", "Sr2": "8 H at 2.40 to 2.79 Å and 1 F at 2.53 Å", "H1": "4 Sr (2 at 2.40, 1 at 2.41 and 1 at 2.44 Å)", "H2": "5 Sr (1 at 2.57, 2 at 2.65 and 2 at 2.79 Å)", "H3": "4 Sr (3 at 2.42 and 1 at 2.45 Å)", "F": "5 Sr (1 at 2.53, 2 at 2.64 and 2 at 2.78 Å)"}, "shortest_distances_of_other_pairs_Å": {"Sr–Sr": 3.69}, "lowest_mixture_of_other_formulas": [{"formula": "SrH2", "space_group": "Pnma", "share_of_atoms": 0.75, "formation_energy_eV_per_atom": -0.661, "structure_is_from": "the Materials Project"}, {"formula": "SrF2", "space_group": "Fm-3m", "share_of_atoms": 0.25, "formation_energy_eV_per_atom": -4.24, "structure_is_from": "the Materials Project"}], "energy_above_that_mixture_meV_per_atom": 22}, "structure": {"cell": {"a": 3.773, "b": 7.333, "c": 6.279}, "sites": [["Sr", "2a", 0, 0.1318, 0], ["Sr", "2b", 0.5, 0.3634, 0.4877], ["H", "2a", 0, 0.1815, 0.3846], ["H", "2a", 0, 0.4246, 0.7742], ["H", "2b", 0.5, 0.3204, 0.1001], ["F", "2b", 0.5, 0.0773, 0.7139]], "relaxed_in": "r²SCAN", "before_relaxation": {"source": "a calculated one from the Alexandria database", "space_group": "Pmc2_1", "cell": {"a": 3.81, "b": 7.356, "c": 6.327}, "sites": [["Sr", "2a", 0, 0.1353, 0], ["Sr", "2b", 0.5, 0.3627, 0.486], ["H", "2a", 0, 0.1808, 0.3841], ["H", "2a", 0, 0.4273, 0.7731], ["H", "2b", 0.5, 0.322, 0.1004], ["F", "2b", 0.5, 0.0798, 0.7166]]}}, "notes_on_the_results": {"notes": ["Through its 5 H and 4 F, Sr1 shares faces with 4 Sr, edges with 8 Sr, and corners with 4 Sr. Through its 8 H and 1 F, Sr2 shares faces with 4 Sr, edges with 8 Sr, and corners with 4 Sr.", "The relaxed crystal is itself among the listed phases, one from Alexandria.", "No moments survive from a start with parallel spins.", "The band gap is indirect, from the zone-boundary point k = (0, 0.5, 0) to the zone-boundary point k = (0.5, 0.5, 0.5). The least direct gap lies at a point near k = (0, 0.5, 0.4). Here k is in the reciprocal axes of the conventional cell."]}, "run_times": {"relaxation_and_ground_state": ["The learned potential PET-MAD, first guess at the structure, which DFT may not use (12 atoms): 9 s on 4 vCPUs (AMD EPYC).", "r²SCAN single point, 2 runs (12 atoms): 13 s (224 k-points) and 21 s (54 k-points, spin-polarised) on 4 vCPUs (Intel Xeon).", "r²SCAN relaxation (12 atoms, 54 k-points, 5 steps): 13 s on 4 vCPUs (Intel Xeon).", "r²SCAN single point with band energies, 2 runs (12 atoms, 48 k-points): 11 s (bands at 28 k-points) and 12 s (bands at 89 k-points) on 4 vCPUs (Intel Xeon).", "Together these used 5.3 vCPU-minutes."]}}